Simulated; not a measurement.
{"formula": "KMgF3", "space_group": "Pm-3m", "property": "the optical frequencies, with the atoms that move in each", "method": {"name": "lattice dynamics at Γ, starting from the crystal as relaxed in optB86b-vdW", "program": "VASP 6.6.1", "run_in": "optB86b-vdW", "as_run": ["VASP calculated the vibrations at Γ from displacements in optB86b-vdW, for the relaxed crystal."], "in_general": "The harmonic frequencies at the zone centre of the primitive cell are calculated in the ground state's own method and magnetic order, for a metal or an insulator. They leave out the longitudinal shift, anharmonicity and the rest of the zone, so they can't show that a crystal is stable. Against 15 or more crystals' measurements, r²SCAN's and HSE06's highest frequency was typically 2 or 3% off, more if soft. Our DFT code gives the force constants, or VASP the forces on displaced atoms, from which our own scripts take them. The scripts impose the crystal's symmetry and the acoustic sum rule, and find the modes."}, "notes": ["VASP calculated the vibrations at Γ from displacements in optB86b-vdW, for the relaxed crystal."], "values": {"lowest_optical_vibration_at_Γ_in_cm⁻¹": 154, "highest_vibration_at_Γ_without_the_longitudinal_shift_in_cm⁻¹": 463}, "structure": {"cell": {"a": 4.006}, "sites": [["K", "1a", 0, 0, 0], ["Mg", "1b", 0.5, 0.5, 0.5], ["F", "3c", 0, 0.5, 0.5]], "relaxed_in": "optB86b-vdW", "starting_structure": "a measured one from the Crystallography Open Database"}, "notes_on_the_results": {"notes": ["Optical vibrations at Γ in cm⁻¹, each with the element that has the largest share of its kinetic energy: 154 (×3, 67% K), 188 (×3, 100% F), 284 (×3, 55% F), 463 (×3, 70% F). In a polar crystal these are the transverse frequencies.", "Each element's frequency in cm⁻¹, if one of its atoms moved in every primitive cell, all in step, with the other atoms held, as a root mean square over sites and directions: K 128, Mg 318 and F 281. The root mean square of all the frequencies at Γ, with the three acoustic ones as zero, is 266 cm⁻¹."]}, "run_times": {"this_calculation": ["VASP, optB86b-vdW forces in one displaced cell for Γ phonons, 8 runs (5 atoms, 128 k-points): 22 to 59 s each on 16 vCPUs, summing to 5.1 min."]}}